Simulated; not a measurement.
{"formula": "ZrAuIn", "space_group": "F-43m", "property": "point defect", "of": {"defect": "C on In's site"}, "method": {"name": "r²SCAN supercell at one k-point, searched from several starting structures in PBEsol, corrected for its size, and set against HSE06's band edges", "program": "VASP 6.6.1, with our DFT code for the band edges and the permittivity, and pydefect 0.10.1 for the correction"}, "notes": ["The remaining notes are on the crystal's structure and ground state.", "In an intermetallic compound, boride, carbide or silicide of a transition metal, the gap in r²SCAN can be too wide as well as too narrow.", "With spin–orbit coupling a gap in r²SCAN is usually too narrow, so it needn't be nearer the real one than the gap without."], "caution": "Some of these results are doubtful; see the notes after them.", "values": {"host_band_gap_eV": 0.68, "stable_charges": [1, 0, -1, -2], "transition_levels": [{"charges": "+1/0", "above_valence_band_eV": 0.33, "below_conduction_band_eV": 0.35}, {"charges": "0/-1", "above_valence_band_eV": 0.4, "below_conduction_band_eV": 0.28}, {"charges": "-1/-2", "above_valence_band_eV": 0.59, "below_conduction_band_eV": 0.09}], "formation_energy_with_fermi_level_at_valence_band_top_eV": {"+1": 5.54, "0": 5.86, "-1": 6.26, "-2": 6.86}, "formation_energy_with_fermi_level_in_mid_gap_eV": 5.86, "growth_for_these_energies": {"favours_the_defect": "most", "chemical_potentials_from_elements_at_0_K_eV": {"C": -0.8, "In": -0.29}, "in_equilibrium_with": ["solid AuIn₂ from the Materials Project", "solid ZrAu₂ from the Materials Project", "solid ZrC from the Materials Project"]}, "unpaired_electrons": {"+1": 0, "0": 1, "-1": 0, "-2": 1}, "capture_of_a_carrier": {"charge_before": 1, "captures": "electron", "zero_phonon_line_eV": 0.35, "relaxation_energy_eV": 0.08, "mean_phonon_energy_meV": null, "huang_rhys_factor": null, "classical_barrier_to_nonradiative_capture_eV": null, "emission_peak_if_radiative_eV": 0.27, "emission_width_at_300_K_eV": 0.15}}, "structure": {"cell": {"a": 6.467}, "sites": [["Zr", "4a", 0, 0, 0], ["Au", "4c", 0.25, 0.25, 0.25], ["In", "4b", 0.5, 0.5, 0.5]], "relaxed_in": "r²SCAN", "starting_structure": "a calculated one from the Materials Project"}, "ground_state": {"method": "r²SCAN", "program": "our DFT code", "energy_above_hull_meV_per_atom": 0, "magnetic_order": "none"}, "notes_on_the_results": {"notes": ["Charges from +1 to −3 were calculated, in a supercell of 48 atoms whose images lie 11.2 Å apart. There, at one mean-value k-point, away from Γ, VASP relaxed 19 defect structures with PBEsol, and then, with r²SCAN, the best at each charge that the defect held. A relaxation stops, often at its first step in the second functional, once it is predicted to gain under 4 meV more in the first or 8 meV in the second, and that gain is counted. One that runs out of steps may have up to 50 meV left. The size correction (after Kumagai and Oba) uses a static permittivity of 24.", "Aligned by the mean electrostatic potential, HSE06's valence-band top lies 0.16 eV below r²SCAN's, and its conduction-band bottom 0.07 eV below r²SCAN's, whose gap is 0.59 eV with the supercell's settings. These values leave out spin–orbit coupling, which narrows the ground state's gap by 0.12 eV. Unless it is said below, a deep level stays put while those edges move, so its depth changes by that edge's shift.", "At a charge of +1, it has 3 Zr at 2.29 to 2.54 Å and 3 Au at 2.69 to 2.77 Å, where In had 4 Au at 2.80 Å and 6 Zr at 3.23 Å (of which 3 Zr are now 4.12 to 4.22 Å away and 1 Au is now 4.06 Å away), and lies 1.3 Å off the site. At a charge of 0, with one unpaired electron and 47% of the atoms' spin on two Zr, one Au and one C, it has 3 Zr at 2.30 to 2.33 Å and 3 Au at 2.47 to 2.98 Å, where In had 4 Au at 2.80 Å and 6 Zr at 3.23 Å (of which 3 Zr are now 4.11 to 4.36 Å away and 1 Au is now 4.24 Å away), and lies 1.5 Å off the site. At a charge of −1, it has 3 Zr at 2.13 to 2.28 Å and 1 Au at 2.22 Å, where In had 4 Au at 2.80 Å and 6 Zr at 3.23 Å (of which 3 Zr are now 4.03 to 4.59 Å away and 3 Au are now 3.23 to 4.41 Å away), and lies 1.7 Å off the site, and one Zr atom has moved 1.1 Å towards the defect's site. At a charge of −2, with one unpaired electron and 74% of the atoms' spin on five Zr and two Au, it has 3 Zr at 2.16 to 2.22 Å and 1 Au at 2.18 Å, where In had 4 Au at 2.80 Å and 6 Zr at 3.23 Å (of which 3 Zr are now 4.06 to 4.71 Å away and 3 Au are now 3.34 to 4.53 Å away), and lies 1.9 Å off the site, and one Zr atom has moved 1.1 Å towards the defect's site.", "At a charge of +1 the defect can capture an electron from the conduction-band bottom, which frees 0.35 eV. The atoms then move, by 3.7 amu^½ Å in mass-weighted distance, and give 0.08 eV to phonons, so the emission peaks at 0.27 eV. They relax too little within the cell for the phonons' energy to be told from noise, but by a classical estimate the band is 0.15 eV wide at half its height at 300 K. As it came, that energy is 16 meV, for a Huang–Rhys factor of 5.1, which is only for information. The two states' parabolas cross 0.23 eV up, which is the classical barrier to capture without light. Any error in HSE06's gap passes into these energies. With so little relaxation the barrier can't be told from noise either. In our tests in GaN, this method's emission peaks were 0.15 to 0.9 eV too low.", "That near the conduction-band bottom, and at so high a charge, (−1/−2) may not lie in the gap at all, given the error of the correction for the cell's size.", "The charges 0 and −1 are stable by 0.10 eV at most, which is within this method's error, so they may not all be stable. Only the nearest neighbours are listed, so longer bonds may be left out."], "on_the_method": {"known_error": "Twenty donors' levels were 0.15 eV from measured ones on average, but the seven deeper than 0.1 eV were 0.4 off and the worst 1.4; formation energies were 0.5 eV off for Schottky and Frenkel pairs, nearly all in halides, and a like calculation of neutral oxygen vacancies was 0.8 eV off."}}, "run_times": {"this_property": ["Our DFT code, r²SCAN single point (3 atoms, 5×5×5 k-mesh): 4 s on 4 vCPUs (AMD EPYC).", "Our DFT code, HSE06 single point with band energies (3 atoms, 6×6×6 k-mesh, bands at 1 k-point): 14 s on 16 vCPUs (AMD EPYC).", "Our DFT code, r²SCAN single point with band energies (3 atoms, 7×7×7 k-mesh, bands at 4 k-points): 5 s on 4 vCPUs (AMD EPYC).", "Our DFT code, r²SCAN DFPT Γ-point phonons, permittivity and Born charges with their ground state (3 atoms, 8×8×8 k-mesh, further k-points of its own for the field's response): 15 s on 4 vCPUs (Intel Xeon 6975P-C).", "pydefect, finite-size charge corrections, 19 runs: 2 s each on 4 vCPUs (AMD EPYC), summing to 38 s.", "Its runs, timed or not, include those on the perfect crystal, and any on an element, but not those behind its hull of competing phases."]}}